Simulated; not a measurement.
{"formula": "Sr2CrO4", "space_group": "P2_1/m", "property": "effective masses", "method": {"name": "r²SCAN+U without spin–orbit coupling or phonons, as the bare bands' conductivity masses, averaged over each edge's carriers at 300 K", "program": "The DFT code and BoltzTraP2 26.3.1"}, "notes": ["A carrier's mass is the harmonic mean over directions.", "The distance to the next band is the least at one k-point, among the states within 0.1 eV of the edge.", "The moments are held in their order, which a real crystal may have lost at 300 K. Another order, even of nearly the same energy, can halve or double a heavy mass.", "Values are capped at 50 mₑ. A heavier mass is only rough, and the interpolation's noise can make it far too light.", "These masses can depend strongly on the U, and with the same U two codes differed by a quarter in one of our tests. Real carriers in such a crystal may hop as small polarons, which are left out.", "Coordinates of k are in the reciprocal axes of the conventional cell.", "The remaining notes are on the crystal's structure and ground state.", "In our tests on oxides, the gap in r²SCAN with a U missed measured ones by 0.5 eV on average, and was about as often too wide as too narrow.", "r²SCAN+U can choose the wrong magnetic order, or give one to a crystal that really has none."], "caution": "Some of these results are doubtful; see the notes after them.", "structure": {"cell": {"a": 5.366, "b": 5.804, "c": 7.083, "beta": 105.97}, "sites": [["Sr", "2e", 0.1122, 0.25, 0.1123], ["Sr", "2e", 0.8003, 0.25, 0.5047], ["Cr", "2e", 0.3774, 0.25, 0.738], ["O", "2e", 0.31, 0.25, 0.4726], ["O", "2e", 0.7141, 0.25, 0.8301], ["O", "4f", 0.1942, 0.0135, 0.7806]], "relaxed_in": "r²SCAN+U (U = 1 eV on Cr)", "starting_structure": "a calculated one from the Alexandria database"}, "values": {"electron_mass_mₑ": 6.1, "electron_masses_by_direction_mₑ": {"along a": 2.2, "along b": 46, "normal to the ab plane": "over 50"}, "electron_density_of_states_mass_mₑ": 11, "effective_density_of_conduction_states_at_300_K_per_cm3": 9.3e+20, "conduction_bottom_at": "zone-boundary point k = (0.5, 0, 0)", "distance_to_the_next_conduction_band_of_its_spin_eV": 0.32, "hole_mass_mₑ": 4.9, "hole_masses_by_direction_mₑ": {"at 3° from a": 2.6, "along b": 4.9, "at 3° from the normal to the ab plane": 41}, "hole_density_of_states_mass_mₑ": 5.4, "effective_density_of_valence_states_at_300_K_per_cm3": 3.2e+20, "valence_top_at": "zone-boundary point k = (0.5, 0.5, 0)", "distance_to_the_next_valence_band_of_its_spin_eV": 0.31}, "ground_state": {"method": "r²SCAN+U", "program": "dft", "energy_above_hull_meV_per_atom": 86, "magnetic_order": "antiferromagnetic", "kind_of_order_is_decided_in_this_method": false}, "notes_on_the_results": {"notes": ["Electrons, whose edge lies at the zone-boundary point k = (0.5, 0, 0): 2.17 mₑ along a, 46.2 along b and 73 normal to the ab plane, with a harmonic mean of 6.06. Their density-of-states mass, with all bands and valleys, is 11.1 mₑ. At the edge's own wavevector, the next band of its spin lies 0.52 eV higher. Among the states within 0.1 eV of the edge, that vertical distance falls to about 0.32 eV.", "The gap of these bands, 1.88 eV, is well under HSE06's, 3.49, but HSE06 can overstate the gaps of such compounds, so either may be the nearer.", "The remaining notes are on the crystal's structure and ground state.", "The crystal lies 86 meV per atom above another structure of this formula, a measured one (COD 1539958) in space group Pna2_1.", "The magnetic order is undecided, since the lowest states are too close to rank with confidence.", "The gap depends on the order: in r²SCAN+U and on the same k-points, another state, with a net moment of 2.0 μB per formula unit, has a gap that is 0.18 eV narrower."], "on_the_method": {"known_error": "We have no test on magnets or on bands as narrow as its electrons' and holes', whose masses depend strongly on the functional and the U, and whose real carriers often hop as small polarons."}}, "run_times": {"this_property": ["r²SCAN+U single point with band energies, 6 runs (14 atoms, 200 k-points, spin-polarised): from 30 s (bands at 1 k-point) to 87 s (bands at 320 k-points) on 16 vCPUs (Intel Xeon), summing to 5.4 min.", "BoltzTraP2, band interpolation and Boltzmann transport (14 atoms, 10 bands, 366 irreducible k-points): 8 s on 4 vCPUs (AMD EPYC).", "Together these used 86 vCPU-minutes."]}}